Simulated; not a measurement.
{"material": "amorphous Zr₀.₇Er₀.₃O₁.₈₅ on Si", "family": "amorphous insulators on silicon, germanium and other cubic channels", "design": {"channel": "Si", "host": "Zr", "guest": "Er", "share": 0.3, "nitrogen": 0}, "what": "one periodic stack of amorphous Zr₀.₇Er₀.₃O₁.₈₅ and Si(001), with two interfaces", "formula": "Er12Zr28O90Si88", "method": "A stack is periodic, with two abrupt interfaces on Si(001), and has no native oxide, interlayer, hydrogen or fixed charge. The insulator has just enough extra anions to take the electrons of the faces' cut bonds. The insulator was melted and quenched between the faces by the learned potential PET-MAD, with every mass set to 25 u, under restraints that keep the channel whole, its back bonds free of anions, the anions apart and the film unpolarised. Then r²SCAN relaxed it for up to about eight steps at one k-point, with the channel's inner planes held, and lined up the two sides by the potentials at their atoms. The insulator's edges are medians over 6 cells of the glass alone, which PET-MAD quenched and r²SCAN relaxed. They are from PBE0 with 1/ε∞ of exact exchange, in one snapshot of PET-MAD's zero-point and 300 K vibrations. The channel's edges are HSE06's at r²SCAN's lattice, with the valence edge raised as spin–orbit coupling raises r²SCAN's. The code is our DFT code, but for the channel's lattice and spin–orbit shift and the glass's ε∞, which are VASP's.", "check_against_measurements": {"summary": "This method failed its check, against internal photoemission from one group on 12 channels and photoemission from seven groups on silicon. Between channels, a change in the insulator's conduction edge over the channel's valence edge was 0.68 eV off (root mean square), where 0.5 was allowed and predicting no change gives 0.70. A change of insulator was 0.69 eV off for electrons, against 0.64, and 0.87 for holes, against 0.92. Without silica, both were about twice as far off as predicting no change. Against internal photoemission, the conduction edges of insulators other than silica lay 0.5 eV too low on silicon, on average, and 0.5 eV too high on germanium. Barriers for holes were 0.7 eV too high on average, and Al₂O₃'s and HfO₂'s on silicon 0.9 to 2.3 eV too high. Nine of the alloy channels weren't compared, SiGe among them. The channel's gap, which the barrier for electrons subtracts, is unchecked, as are the density, the permittivity and the bonds.", "properties": {}}, "known_limit": "Where our DFT code holds a lanthanide's 4f shell in the core, it uses pslibrary's PAW files with an added f projector. That projector was set by agreement with VASP, so a repeat in VASP isn't wholly independent.", "caveats": ["The potential feels no long-range field, and it sets where the ions near the interface end up, and so the interface's dipole. Melting eight pairs again in r²SCAN moved their mean barriers by up to 0.7 eV, and the standard errors leave that out.", "A stack has a gap if r²SCAN gives it over 0.3 eV at its one k-point. The others are averaged in, and the mean is unsound if they are the majority.", "The learned potential treated Er as Y. DFT has Er with its 4f shell in the core, so the edges leave out any 4f levels.", "By our own rule, a cell is partly crystallised if its cations' strongest Bragg peak is over half a perfect crystal's. Glassy ones have 0.15 to 0.4 of it, and some lie between.", "The hybrid's gaps of these glasses can miss those of real films by about 2 eV either way. Silica's is 9.9 eV against a measured 8.9 (Afanas'ev and Stesmans, 2000)."], "why_null": "On silicon, melts by this potential put the conduction edges of Al₂O₃, AlN and ZrO₂ 0.9 to 1.7 eV below those from internal photoemission, so such melts' barriers are left null where the cations are mostly Al or mostly Zr.", "against_photoemission": "This very pair wasn't compared. In the check's ZrO₂ on Si, the insulator's conduction edge over the channel's valence edge is 0.57 eV below the median of 3 series of measurements (whose values span 1.0 eV), and the barrier for holes is 0.30 eV above the median of 3 series of measurements (whose values span 0.6 eV). This design may miss by another amount.", "this_stack": {"electron_barrier_ev": null, "hole_barrier_ev": null, "r2scan_gap_at_one_k_point_ev": 1.174}, "mean_of_all_stacks": {"electron_barrier_ev": null, "hole_barrier_ev": null, "percent_with_a_gap": 90.0}, "partly_crystallised": false, "strongest_bragg_peak_of_the_cations": 0.232, "mean_atom_of_the_channel_faces": {"bonds_to_insulator_anions": 2.0, "bonds_to_insulator_cations": 0.0, "bonds_along_the_face": 0.0, "share_with_under_four_bonds": 0.0}, "largest_force_left_ev_angstrom": 0.181, "quench_ps": 13.8, "structure_from_learned_potential": {"lattice_angstrom": [[10.88, 0.0, 0.0], [0.0, 10.88, 0.0], [0.0, 0.0, 30.465]], "sites_fractional": [["Si", 0.0245, 0.0293, 0.4521], ["Si", 0.2316, 0.2381, 0.4434], ["Si", 0.0381, 0.5225, 0.4445], ["Si", 0.2314, 0.7428, 0.445], ["Si", 0.531, 0.0279, 0.4508], ["Si", 0.7222, 0.2491, 0.4435], ["Si", 0.5281, 0.5284, 0.4523], ["Si", 0.7336, 0.7407, 0.4483], ["Si", 0.1298, 0.378, 0.398], ["Si", 0.3776, 0.1222, 0.4044], ["Si", 0.1195, 0.8826, 0.4027], ["Si", 0.3793, 0.6294, 0.4058], ["Si", 0.6178, 0.3869, 0.4], ["Si", 0.8737, 0.1295, 0.4065], ["Si", 0.6307, 0.8834, 0.4036], ["Si", 0.8771, 0.6263, 0.4054], ["Si", 0.9971, 0.2507, 0.3579], ["Si", 0.2514, 0.0005, 0.3581], ["Si", 0.9974, 0.7524, 0.3584], ["Si", 0.2587, 0.5051, 0.3572], ["Si", 0.497, 0.2513, 0.3578], ["Si", 0.7557, 0.0038, 0.3583], ["Si", 0.502, 0.7551, 0.3592], ["Si", 0.7541, 0.5039, 0.3577], ["Si", 0.125, 0.125, 0.3125], ["Si", 0.375, 0.375, 0.3125], ["Si", 0.125, 0.625, 0.3125], ["Si", 0.375, 0.875, 0.3125], ["Si", 0.625, 0.125, 0.3125], ["Si", 0.875, 0.375, 0.3125], ["Si", 0.625, 0.625, 0.3125], ["Si", 0.875, 0.875, 0.3125], ["Si", 0.0, 0.0, 0.2678], ["Si", 0.25, 0.25, 0.2678], ["Si", 0.0, 0.5, 0.2678], ["Si", 0.25, 0.75, 0.2678], ["Si", 0.5, 0.0, 0.2678], ["Si", 0.75, 0.25, 0.2678], ["Si", 0.5, 0.5, 0.2678], ["Si", 0.75, 0.75, 0.2678], ["Si", 0.125, 0.375, 0.2232], ["Si", 0.375, 0.125, 0.2232], ["Si", 0.125, 0.875, 0.2232], ["Si", 0.375, 0.625, 0.2232], ["Si", 0.625, 0.375, 0.2232], ["Si", 0.875, 0.125, 0.2232], ["Si", 0.625, 0.875, 0.2232], ["Si", 0.875, 0.625, 0.2232], ["Si", 0.0, 0.25, 0.1786], ["Si", 0.25, 0.0, 0.1786], ["Si", 0.0, 0.75, 0.1786], ["Si", 0.25, 0.5, 0.1786], ["Si", 0.5, 0.25, 0.1786], ["Si", 0.75, 0.0, 0.1786], ["Si", 0.5, 0.75, 0.1786], ["Si", 0.75, 0.5, 0.1786], ["Si", 0.125, 0.125, 0.1339], ["Si", 0.375, 0.375, 0.1339], ["Si", 0.125, 0.625, 0.1339], ["Si", 0.375, 0.875, 0.1339], ["Si", 0.625, 0.125, 0.1339], ["Si", 0.875, 0.375, 0.1339], ["Si", 0.625, 0.625, 0.1339], ["Si", 0.875, 0.875, 0.1339], ["Si", 0.0056, 0.9985, 0.0881], ["Si", 0.251, 0.2448, 0.0897], ["Si", 0.9991, 0.5023, 0.0882], ["Si", 0.2518, 0.7466, 0.0875], ["Si", 0.5054, 0.9972, 0.0908], ["Si", 0.7515, 0.2467, 0.0894], ["Si", 0.5018, 0.5037, 0.0883], ["Si", 0.7514, 0.7453, 0.0873], ["Si", 0.1272, 0.3734, 0.0465], ["Si", 0.384, 0.1208, 0.0471], ["Si", 0.1306, 0.8726, 0.0417], ["Si", 0.3818, 0.6295, 0.0405], ["Si", 0.626, 0.372, 0.0459], ["Si", 0.8803, 0.1254, 0.0441], ["Si", 0.6243, 0.8739, 0.0443], ["Si", 0.8763, 0.6223, 0.0394], ["Si", 0.9863, 0.2706, 0.0006], ["Si", 0.2871, 0.9774, 0.0017], ["Si", 0.9836, 0.7726, 0.9956], ["Si", 0.2728, 0.4747, 0.0029], ["Si", 0.4823, 0.2672, 0.0019], ["Si", 0.7686, 0.9831, 0.0022], ["Si", 0.4907, 0.7734, 0.9928], ["Si", 0.7629, 0.4702, 0.998], ["O", 0.6347, 0.611, 0.816], ["O", 0.7163, 0.017, 0.9545], ["Er", 0.6302, 0.1459, 0.9019], ["O", 0.9586, 0.2447, 0.5369], ["Zr", 0.82, 0.7559, 0.5552], ["Er", 0.5771, 0.5578, 0.89], ["O", 0.8368, 0.1856, 0.6129], ["O", 0.8798, 0.3729, 0.9845], ["O", 0.7077, 0.4894, 0.9494], ["O", 0.4638, 0.4191, 0.6922], ["Zr", 0.9244, 0.0827, 0.5597], ["Zr", 0.5865, 0.0055, 0.6921], ["O", 0.1311, 0.1352, 0.4612], ["Zr", 0.0761, 0.8049, 0.883], ["Zr", 0.2227, 0.016, 0.8148], ["O", 0.3978, 0.944, 0.8196], ["Zr", 0.5853, 0.2974, 0.7187], ["O", 0.4341, 0.7164, 0.8612], ["O", 0.5947, 0.9328, 0.886], ["Zr", 0.8232, 0.6033, 0.8227], ["O", 0.4553, 0.1155, 0.7322], ["O", 0.6236, 0.6423, 0.4607], ["Zr", 0.0976, 0.6158, 0.6038], ["O", 0.4616, 0.1474, 0.8566], ["Zr", 0.2128, 0.4782, 0.8931], ["O", 0.7675, 0.6467, 0.8855], ["O", 0.7015, 0.3913, 0.6623], ["O", 0.7586, 0.9616, 0.6898], ["O", 0.2576, 0.5273, 0.6749], ["Zr", 0.2446, 0.1117, 0.612], ["Er", 0.4596, 0.2796, 0.5245], ["O", 0.581, 0.906, 0.7567], ["O", 0.5075, 0.9792, 0.5004], ["O", 0.8058, 0.716, 0.7669], ["O", 0.6237, 0.6425, 0.7033], ["O", 0.2586, 0.2745, 0.8911], ["O", 0.9935, 0.5567, 0.7716], ["Zr", 0.7677, 0.5562, 0.671], ["Er", 0.7504, 0.8316, 0.9173], ["O", 0.2109, 0.5156, 0.9575], ["O", 0.9596, 0.7192, 0.8395], ["O", 0.6904, 0.1352, 0.7445], ["Er", 0.2486, 0.1754, 0.7216], ["O", 0.4608, 0.6075, 0.6253], ["Zr", 0.6143, 0.7229, 0.764], ["O", 0.3689, 0.7852, 0.6773], ["O", 0.3231, 0.239, 0.6569], ["O", 0.5952, 0.1777, 0.6646], ["O", 0.2322, 0.0636, 0.964], ["O", 0.7862, 0.8065, 0.4923], ["O", 0.9694, 0.1656, 0.6996], ["O", 0.0302, 0.7482, 0.946], ["O", 0.3081, 0.2528, 0.5708], ["O", 0.5847, 0.1518, 0.5638], ["O", 0.0168, 0.4548, 0.4915], ["Zr", 0.0925, 0.5344, 0.7139], ["Zr", 0.5346, 0.0721, 0.794], ["Er", 0.1669, 0.8758, 0.5436], ["O", 0.0468, 0.4119, 0.8799], ["O", 0.5369, 0.2151, 0.9576], ["O", 0.7727, 0.95, 0.5654], ["Zr", 0.3864, 0.3079, 0.8371], ["O", 0.1308, 0.3605, 0.7325], ["Er", 0.1387, 0.3492, 0.5455], ["O", 0.8997, 0.9504, 0.7926], ["O", 0.5359, 0.9396, 0.6301], ["O", 0.9849, 0.8851, 0.7192], ["O", 0.0361, 0.2247, 0.9532], ["O", 0.9382, 0.4655, 0.6782], ["Zr", 0.8687, 0.0415, 0.7336], ["O", 0.7767, 0.5931, 0.53], ["O", 0.9926, 0.9845, 0.5028], ["Zr", 0.3483, 0.4, 0.6284], ["O", 0.1331, 0.6331, 0.4579], ["O", 0.9892, 0.4748, 0.5799], ["O", 0.5285, 0.2796, 0.7888], ["O", 0.835, 0.1925, 0.8917], ["Er", 0.2817, 0.6633, 0.8093], ["O", 0.6093, 0.1581, 0.4628], ["Zr", 0.6595, 0.2627, 0.6101], ["O", 0.0007, 0.7473, 0.5643], ["Zr", 0.9547, 0.2855, 0.6527], ["O", 0.2322, 0.4895, 0.5859], ["O", 0.9172, 0.9231, 0.8876], ["O", 0.4341, 0.6541, 0.7591], ["Zr", 0.8925, 0.0713, 0.8448], ["O", 0.1416, 0.8392, 0.8164], ["O", 0.3767, 0.3705, 0.9916], ["Er", 0.5932, 0.5588, 0.5681], ["O", 0.2187, 0.0298, 0.6679], ["O", 0.1649, 0.7003, 0.7453], ["O", 0.2659, 0.2018, 0.7979], ["O", 0.7131, 0.3944, 0.7507], ["O", 0.0587, 0.6741, 0.6635], ["O", 0.5064, 0.472, 0.5022], ["Zr", 0.5824, 0.9628, 0.5612], ["O", 0.7667, 0.3274, 0.4853], ["Zr", 0.73, 0.2967, 0.8071], ["Zr", 0.9945, 0.7804, 0.774], ["O", 0.1981, 0.996, 0.7521], ["O", 0.5037, 0.3786, 0.591], ["O", 0.8615, 0.8649, 0.9871], ["O", 0.7583, 0.6475, 0.6158], ["O", 0.1012, 0.2593, 0.6186], ["O", 0.2394, 0.4599, 0.8197], ["O", 0.9027, 0.2063, 0.7941], ["O", 0.3845, 0.8783, 0.9759], ["O", 0.3365, 0.9643, 0.5798], ["Zr", 0.4228, 0.8782, 0.8835], ["O", 0.2342, 0.747, 0.5945], ["O", 0.859, 0.4237, 0.83], ["O", 0.6946, 0.1085, 0.8289], ["O", 0.6568, 0.3581, 0.8681], ["O", 0.2828, 0.3067, 0.4873], ["O", 0.2697, 0.8123, 0.4893], ["Zr", 0.4096, 0.7934, 0.6128], ["O", 0.7302, 0.4, 0.5752], ["O", 0.083, 0.0298, 0.5842], ["O", 0.2291, 0.9437, 0.8873], ["O", 0.5579, 0.7319, 0.9471], ["O", 0.4069, 0.4549, 0.8794], ["O", 0.1907, 0.6585, 0.8766], ["Er", 0.8553, 0.3841, 0.9047], ["Zr", 0.4227, 0.6057, 0.6947], ["Zr", 0.1564, 0.143, 0.9128], ["O", 0.0791, 0.1076, 0.8517], ["Er", 0.0535, 0.3667, 0.8034], ["O", 0.5579, 0.7734, 0.5652], ["Zr", 0.8605, 0.4259, 0.5303], ["Er", 0.1707, 0.853, 0.6939]]}, "structure_after_r2scan": {"lattice_angstrom": [[10.88, 0.0, 0.0], [0.0, 10.88, 0.0], [0.0, 0.0, 30.465]], "sites_fractional": [["Si", 0.0197, 0.0241, 0.4514], ["Si", 0.2282, 0.2329, 0.4467], ["Si", 0.0373, 0.5193, 0.4447], ["Si", 0.228, 0.7421, 0.4445], ["Si", 0.5343, 0.0269, 0.4499], ["Si", 0.7234, 0.2497, 0.4427], ["Si", 0.5288, 0.5235, 0.4518], ["Si", 0.734, 0.7279, 0.4372], ["Si", 0.1314, 0.3738, 0.3997], ["Si", 0.3771, 0.1218, 0.4063], ["Si", 0.1169, 0.8805, 0.4021], ["Si", 0.3783, 0.6274, 0.4068], ["Si", 0.6145, 0.3822, 0.3993], ["Si", 0.8737, 0.1292, 0.4064], ["Si", 0.626, 0.8819, 0.4007], ["Si", 0.8803, 0.6138, 0.4006], ["Si", 0.9981, 0.25, 0.3579], ["Si", 0.2505, 0.0003, 0.3585], ["Si", 0.9977, 0.7505, 0.357], ["Si", 0.2578, 0.5032, 0.3577], ["Si", 0.4941, 0.2483, 0.3574], ["Si", 0.7553, 0.0038, 0.3576], ["Si", 0.4978, 0.7515, 0.3582], ["Si", 0.7498, 0.4972, 0.3559], ["Si", 0.125, 0.125, 0.3125], ["Si", 0.375, 0.375, 0.3125], ["Si", 0.125, 0.625, 0.3125], ["Si", 0.375, 0.875, 0.3125], ["Si", 0.625, 0.125, 0.3125], ["Si", 0.875, 0.375, 0.3125], ["Si", 0.625, 0.625, 0.3125], ["Si", 0.875, 0.875, 0.3125], ["Si", 0.0, 0.0, 0.2678], ["Si", 0.25, 0.25, 0.2678], ["Si", 0.0, 0.5, 0.2678], ["Si", 0.25, 0.75, 0.2678], ["Si", 0.5, 0.0, 0.2678], ["Si", 0.75, 0.25, 0.2678], ["Si", 0.5, 0.5, 0.2678], ["Si", 0.75, 0.75, 0.2678], ["Si", 0.125, 0.375, 0.2232], ["Si", 0.375, 0.125, 0.2232], ["Si", 0.125, 0.875, 0.2232], ["Si", 0.375, 0.625, 0.2232], ["Si", 0.625, 0.375, 0.2232], ["Si", 0.875, 0.125, 0.2232], ["Si", 0.625, 0.875, 0.2232], ["Si", 0.875, 0.625, 0.2232], ["Si", 0.0, 0.25, 0.1786], ["Si", 0.25, 0.0, 0.1786], ["Si", 0.0, 0.75, 0.1786], ["Si", 0.25, 0.5, 0.1786], ["Si", 0.5, 0.25, 0.1786], ["Si", 0.75, 0.0, 0.1786], ["Si", 0.5, 0.75, 0.1786], ["Si", 0.75, 0.5, 0.1786], ["Si", 0.125, 0.125, 0.1339], ["Si", 0.375, 0.375, 0.1339], ["Si", 0.125, 0.625, 0.1339], ["Si", 0.375, 0.875, 0.1339], ["Si", 0.625, 0.125, 0.1339], ["Si", 0.875, 0.375, 0.1339], ["Si", 0.625, 0.625, 0.1339], ["Si", 0.875, 0.875, 0.1339], ["Si", 0.0038, 0.9998, 0.0885], ["Si", 0.25, 0.2451, 0.0898], ["Si", 0.9984, 0.5019, 0.0883], ["Si", 0.2496, 0.7487, 0.0875], ["Si", 0.5032, 0.9981, 0.0908], ["Si", 0.7494, 0.2486, 0.0897], ["Si", 0.5005, 0.5044, 0.0885], ["Si", 0.7501, 0.7456, 0.0876], ["Si", 0.1239, 0.3715, 0.0462], ["Si", 0.3825, 0.1219, 0.0468], ["Si", 0.1264, 0.8751, 0.0416], ["Si", 0.3774, 0.6285, 0.0408], ["Si", 0.6232, 0.3726, 0.0458], ["Si", 0.8758, 0.1252, 0.0447], ["Si", 0.6201, 0.8719, 0.0446], ["Si", 0.8734, 0.6216, 0.0395], ["Si", 0.9804, 0.2692, 0.0012], ["Si", 0.2832, 0.9799, 0.0019], ["Si", 0.9764, 0.7747, 0.9972], ["Si", 0.2688, 0.4733, 0.0033], ["Si", 0.4799, 0.2689, 0.0016], ["Si", 0.7619, 0.9839, 0.0035], ["Si", 0.4835, 0.7726, 0.9934], ["Si", 0.7596, 0.4707, 0.998], ["O", 0.6183, 0.5965, 0.8206], ["O", 0.7062, 0.0193, 0.9561], ["Er", 0.6231, 0.1427, 0.9031], ["O", 0.9504, 0.2492, 0.5363], ["Zr", 0.8353, 0.7815, 0.5376], ["Er", 0.5663, 0.5577, 0.8929], ["O", 0.8245, 0.1672, 0.611], ["O", 0.8748, 0.3714, 0.9837], ["O", 0.7047, 0.4889, 0.9488], ["O", 0.4901, 0.419, 0.688], ["Zr", 0.9199, 0.0876, 0.5584], ["Zr", 0.5698, 0.9936, 0.6929], ["O", 0.1294, 0.1255, 0.4623], ["Zr", 0.0662, 0.8032, 0.8851], ["Zr", 0.2122, 0.009, 0.8162], ["O", 0.3883, 0.9463, 0.8234], ["Zr", 0.5746, 0.2755, 0.7188], ["O", 0.4246, 0.717, 0.8612], ["O", 0.5838, 0.9351, 0.8875], ["Zr", 0.8064, 0.6097, 0.8285], ["O", 0.4435, 0.1154, 0.7333], ["O", 0.6338, 0.6316, 0.4586], ["Zr", 0.0875, 0.622, 0.6017], ["O", 0.4581, 0.1503, 0.859], ["Zr", 0.201, 0.4751, 0.8939], ["O", 0.7468, 0.6612, 0.8879], ["O", 0.7332, 0.3339, 0.6671], ["O", 0.7407, 0.9441, 0.6879], ["O", 0.2663, 0.508, 0.6863], ["Zr", 0.2316, 0.1141, 0.6144], ["Er", 0.4485, 0.2888, 0.5288], ["O", 0.5636, 0.9051, 0.759], ["O", 0.5093, 0.9684, 0.4983], ["O", 0.7871, 0.7246, 0.7755], ["O", 0.6131, 0.6369, 0.7143], ["O", 0.2475, 0.2728, 0.8901], ["O", 0.9738, 0.5578, 0.77], ["Zr", 0.7508, 0.5097, 0.6897], ["Er", 0.7382, 0.8393, 0.9197], ["O", 0.2052, 0.514, 0.9578], ["O", 0.9553, 0.7106, 0.8422], ["O", 0.683, 0.1234, 0.7417], ["Er", 0.2334, 0.1699, 0.7246], ["O", 0.4435, 0.606, 0.6283], ["Zr", 0.5935, 0.721, 0.7717], ["O", 0.3618, 0.7815, 0.6813], ["O", 0.2995, 0.2456, 0.6621], ["O", 0.5688, 0.1634, 0.6625], ["O", 0.2352, 0.068, 0.9632], ["O", 0.8133, 0.7979, 0.4755], ["O", 0.9568, 0.1499, 0.6998], ["O", 0.0253, 0.7501, 0.9476], ["O", 0.2995, 0.2616, 0.5765], ["O", 0.5672, 0.1482, 0.5637], ["O", 0.0121, 0.4577, 0.4926], ["Zr", 0.0901, 0.5255, 0.7157], ["Zr", 0.5222, 0.0695, 0.7959], ["Er", 0.1708, 0.8819, 0.5433], ["O", 0.0332, 0.4079, 0.8817], ["O", 0.5348, 0.2209, 0.9566], ["O", 0.759, 0.9475, 0.5579], ["Zr", 0.3782, 0.3041, 0.8391], ["O", 0.1163, 0.3518, 0.7383], ["Er", 0.1265, 0.3507, 0.55], ["O", 0.8946, 0.952, 0.7916], ["O", 0.5242, 0.9321, 0.6311], ["O", 0.9744, 0.8673, 0.7188], ["O", 0.0284, 0.2201, 0.9536], ["O", 0.936, 0.4568, 0.6815], ["Zr", 0.856, 0.0201, 0.73], ["O", 0.7701, 0.612, 0.5397], ["O", 0.9828, 0.978, 0.5021], ["Zr", 0.3451, 0.4001, 0.6316], ["O", 0.1274, 0.6342, 0.4574], ["O", 0.9814, 0.4802, 0.5782], ["O", 0.5224, 0.2759, 0.7891], ["O", 0.8243, 0.1868, 0.8932], ["Er", 0.2684, 0.659, 0.8122], ["O", 0.6183, 0.1516, 0.4629], ["Zr", 0.6516, 0.2517, 0.6103], ["O", 0.0042, 0.7571, 0.56], ["Zr", 0.9316, 0.2756, 0.6554], ["O", 0.2191, 0.4894, 0.5926], ["O", 0.9015, 0.9194, 0.8866], ["O", 0.4159, 0.6541, 0.7632], ["Zr", 0.8823, 0.071, 0.8442], ["O", 0.1327, 0.8325, 0.8176], ["O", 0.3739, 0.3718, 0.9905], ["Er", 0.5995, 0.5624, 0.5799], ["O", 0.2127, 0.0227, 0.6691], ["O", 0.1537, 0.6944, 0.7486], ["O", 0.2684, 0.1897, 0.7985], ["O", 0.7024, 0.3929, 0.7493], ["O", 0.0745, 0.665, 0.6637], ["O", 0.5032, 0.4662, 0.5008], ["Zr", 0.565, 0.9584, 0.5608], ["O", 0.7677, 0.3391, 0.482], ["Zr", 0.7178, 0.3011, 0.8094], ["Zr", 0.9848, 0.7705, 0.7761], ["O", 0.1855, 0.9889, 0.7529], ["O", 0.5008, 0.3796, 0.5933], ["O", 0.8548, 0.8668, 0.9864], ["O", 0.7172, 0.5827, 0.6348], ["O", 0.0772, 0.2528, 0.6177], ["O", 0.2201, 0.4618, 0.8207], ["O", 0.892, 0.2192, 0.7993], ["O", 0.379, 0.8788, 0.9756], ["O", 0.3303, 0.9715, 0.5797], ["Zr", 0.4128, 0.8735, 0.8881], ["O", 0.2282, 0.7497, 0.5924], ["O", 0.8442, 0.4307, 0.8332], ["O", 0.6857, 0.1094, 0.8284], ["O", 0.6483, 0.355, 0.8706], ["O", 0.2717, 0.2984, 0.4925], ["O", 0.2638, 0.8131, 0.4889], ["Zr", 0.3989, 0.7892, 0.6151], ["O", 0.7232, 0.3866, 0.5733], ["O", 0.0799, 0.0328, 0.5816], ["O", 0.2184, 0.94, 0.8887], ["O", 0.5445, 0.7311, 0.9462], ["O", 0.396, 0.457, 0.8784], ["O", 0.1821, 0.6572, 0.8791], ["Er", 0.8447, 0.3751, 0.9063], ["Zr", 0.4231, 0.6032, 0.6985], ["Zr", 0.1479, 0.14, 0.9134], ["O", 0.0698, 0.1008, 0.8523], ["Er", 0.0319, 0.3771, 0.8058], ["O", 0.5378, 0.7695, 0.5676], ["Zr", 0.8499, 0.4352, 0.5302], ["Er", 0.1667, 0.8469, 0.6977]]}, "definitions": "The barrier for holes is the channel's valence edge less the insulator's, and that for electrons is the insulator's conduction edge less the channel's. By our own rule, the glass's valence edge passes over one filled level for every 20 anions, which in oxides usually puts it 0.2 to 0.7 eV under the highest, and with nitrogen can put it further. Its conduction edge passes over up to as many empty levels that are spread over fewer than ten atoms.", "run_times": ["r²SCAN and HSE06 on the channel's crystal in our DFT code (8 atoms): 26 s on 16 vCPUs (Intel Xeon).", "melt, quench and vibrations of the glass with PET-MAD, 6 runs (97 atoms): 1,962 to 2,021 s each on 4 vCPUs (AMD EPYC).", "r²SCAN relaxation of the glass in our DFT code, 6 runs (97 atoms): 93 to 653 s each on 16 vCPUs (AMD EPYC, Intel Xeon).", "levels of the glass in our DFT code, once with HSE06 and twice with dielectric-dependent PBE0, 6 runs (97 atoms): 244 to 417 s each on 16 vCPUs (AMD EPYC, Intel Xeon).", "melt and quench of the insulator on the channel with PET-MAD, 10 runs (218 atoms): 455 to 1,350 s each on 16 vCPUs (AMD EPYC, Intel Xeon).", "r²SCAN relaxation of the stack in our DFT code, 10 runs (218 atoms): 136 to 282 s each on 16 vCPUs (AMD EPYC, Intel Xeon)."]}